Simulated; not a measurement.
{"formula": "ZrFe4Si2", "space_group": "Pnnm", "property": "surface energy and work function", "of": {"face": "(1 1 0)", "terminations": ["Fe, with Fe at 0.23 Å and FeSi at 0.93 Å beneath it as cut", "Si, with 2 Zr at 0.27 Å beneath it as cut"]}, "method": {"name": "r²SCAN on a slab", "program": "dft", "known_error": "In our r²SCAN tests on four faces of Fe and Ni, work functions were 0.25 to 1.0 eV too low, and Fe's mean surface energy matched measurement; other magnets' are untested."}, "notes": ["The slab was started in the crystal's magnetic order, and no other was tried at the face.", "The surface stress is rough: in our test on one face of a metal, it went from 0.8 to 1.9 N/m with the mesh and the thickness.", "The moments are sizes, for each element's outermost atoms, however deep those lie. Each is within a sphere whose radius is about 0.4 of its atom's shortest bond, so a change in that bond at the face changes the value by that alone.", "The cut breaks 31.0 Zr–Fe (2.94 to 3.28 Å), 18.1 Fe–Si (2.33 to 2.62 Å), 7.7 Zr–Si (2.84 to 2.88 Å) and 5.2 Fe–Fe (2.49 Å) bonds per nm², for the two new faces together.", "The slab's two sides differ, so its energy and stress are their means, and any pair of numbers is in the order of the terminations.", "The slab is bare and stoichiometric. A learned potential (PET-OMat) chose its cut and starting positions, from which r²SCAN relaxed it, with its middle held. A reconstruction may have been missed, and no other thickness was tried.", "The remaining notes are on the crystal's structure and ground state.", "r²SCAN puts the magnetic metals Cr, Fe and Co too low in energy beside many of their compounds, so one that has been made can seem unstable, most of all where that element is among its competing phases.", "r²SCAN can give a metal moments that are too large, or that the real one lacks, and can choose the wrong order."], "values": {"mean_surface_energy_J_per_m2": 2.1, "work_function_eV": [4.0, 3.98], "mean_tensile_surface_stress_averaged_over_directions_N_per_m": 1.7, "outer_atoms_move_out_from_slab_middle_A": [{"Fe": -0.24}, {"Si": -0.02}], "moment_within_spheres_of_topmost_atoms_μB": [{"Fe": 3.0}, {"Fe": 2.63}], "their_moment_within_spheres_in_the_crystal_μB": [{"Fe": 2.58}, {"Fe": 2.58}]}, "structure": {"cell": {"a": 6.433, "b": 7.384, "c": 3.958}, "sites": [["Zr", "2a", 0, 0, 0], ["Fe", "4g", 0.1445, 0.3772, 0], ["Fe", "4g", 0.431, 0.1512, 0], ["Si", "4g", 0.2564, 0.6875, 0]], "relaxed_in": "r²SCAN", "starting_structure": "a calculated one from the Materials Project", "slab": {"atoms": 42, "thickness_A": 14.6, "surface_cell": {"a": 3.96, "b": 9.79, "gamma": 90.0}}}, "ground_state": {"method": "r²SCAN", "program": "dft", "energy_above_hull_meV_per_atom": 19, "magnetic_order": "ferromagnetic"}, "notes_on_the_results": {"notes": ["The remaining notes are on the crystal's structure and ground state.", "The crystal's relaxation began in space group P4_2/mnm with 14 atoms in the primitive cell, and didn't keep that symmetry."]}, "run_times": {"this_property": ["The learned potential PET-OMat, first guess at the structure, which DFT may not use (14 atoms): 8 s on 4 vCPUs (Intel Xeon).", "The learned potential PET-OMat, screening and relaxations of candidate slabs, 3 runs (at most 96 atoms): from 55 s (1 face) to 3.1 min (14 faces) on 16 vCPUs (AMD EPYC), summing to 5.0 min.", "r²SCAN relaxation in a fixed cell, 2 runs (spin-polarised, cell with vacuum): 3.3 min (56 atoms, 30 k-points, 6 steps) and 6.1 min (42 atoms, 40 k-points, 11 steps) on 16 vCPUs.", "r²SCAN single point, 4 runs (spin-polarised): from 69 s (14 atoms, 1,176 k-points) to 4.4 min (42 atoms, 84 k-points, cell with vacuum) on 16 vCPUs (Intel Xeon), summing to 11 min.", "r²SCAN relaxation in a fixed cell, 3 runs (spin-polarised, cell with vacuum, 6 steps): from 2.3 min (28 atoms, 60 k-points) to 7.2 min (56 atoms, 30 k-points) on 16 vCPUs (Intel Xeon), summing to 13 min.", "r²SCAN single point, 6 runs (spin-polarised): from 52 s (14 atoms, 1,134 k-points) to 5.0 min (56 atoms, 56 k-points, cell with vacuum) on 16 vCPUs (Intel Xeon), summing to 18 min.", "Together these used 15 vCPU-hours.", "These runs were for 5 cuts of its faces together."]}}